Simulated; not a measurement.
{"series": "Capture at the (0/-1) level of Ir on a cation's site, in several hosts", "what_changes": "the host", "about": "These values are gathered from the members' own records, and the series may have further members that aren't given here. A pair of members is compared in the methods that have both. The methods disagree on it if two put it in opposite orders, each by more than any stated margin, and it's otherwise too close to tell if one is within that margin. Signs are counted likewise. A percentage is null where the mean size is within the margin. Agreement between methods doesn't show that they're right.", "quantities": [{"quantity": "the level above the valence band, in eV", "methods_and_checks": ["DFT, in supercells of 120 to 224 sites, with the screened hybrid HSE06, r²SCAN with 1/ε∞ of exact exchange (DD-r²SCAN), the middle-range hybrid HISS and plain r²SCAN. Each has its own band edges and its own curves, along the line between the two charges' minima. A small v is a vacancy. HSE06's levels passed their lab check, missing 55 measured ones, mostly in Si, Ge and GaN, by 0.13 eV on average (10% of the gap), while HISS's and r²SCAN's failed it. HSE06's differences within a host missed by 0.14 eV, nearly their own mean size, its only three in oxides were about 0.4 eV too shallow, and no gate oxide or silicon nitride was checked."], "members": [{"member": "Ir_Ga in zinc-blende GaAs", "note": "Its own record has further notes.", "HISS": 0.88, "r²SCAN": 0.71}, {"member": "Ir_In in zinc-blende InP", "note": "Its own record has further notes.", "HSE06": 1.03, "HISS": 1.09}, {"member": "Ir_Cd in zinc-blende CdTe", "note": "It's outside the gap in r²SCAN.", "DD-r²SCAN": 1.61, "HISS": 1.66, "r²SCAN": 1.23}, {"member": "Ir_Ga in zinc-blende GaP", "note": "Its own record has further notes.", "HSE06": 1.25, "DD-r²SCAN": 1.25, "r²SCAN": 1.03}, {"member": "Ir_Ga in wurtzite GaN", "HSE06": 2.57, "DD-r²SCAN": 2.7, "HISS": 2.82, "r²SCAN": 2.1}, {"member": "Ir_Ti in tetragonal SrTiO₃", "note": "Its own record has further notes.", "DD-r²SCAN": 2.1, "HISS": 2.35}, {"member": "Ir_Ti in rutile TiO₂", "note": "Its own record has further notes.", "DD-r²SCAN": 1.94, "HISS": 2.4, "r²SCAN": 1.23}, {"member": "Ir_Ge in rutile GeO₂", "HSE06": 2.79, "DD-r²SCAN": 3.34, "HISS": 3.3, "r²SCAN": 2.12}, {"member": "Ir_Zr in monoclinic ZrO₂", "HSE06": 2.6, "DD-r²SCAN": 2.97, "HISS": 3.1, "r²SCAN": 2.01}, {"member": "Ir_Al in wurtzite AlN", "HSE06": 3.19, "DD-r²SCAN": 3.55, "HISS": 3.56, "r²SCAN": 2.67}, {"member": "Ir_Hf in monoclinic HfO₂", "HSE06": 2.61, "DD-r²SCAN": 3.03, "HISS": 3.11, "r²SCAN": 2.01}, {"member": "Ir_Si in β-Si₃N₄", "note": "Its own record has further notes.", "HSE06": 2.74, "DD-r²SCAN": 3.18, "HISS": 3.09, "r²SCAN": 2.26}, {"member": "Ir_Si in α-quartz SiO₂", "note": "Its own record has further notes.", "HSE06": 4.37, "DD-r²SCAN": 5.89, "HISS": 4.91, "r²SCAN": 3.7}, {"member": "Ir_Al in α-Al₂O₃", "note": "Its own record has further notes.", "HSE06": 6.38, "DD-r²SCAN": 7.3, "HISS": 7.02, "r²SCAN": 5.59}]}, {"quantity": "the mean of the two charges' relaxation energies, in eV", "methods_and_checks": ["DFT, in supercells of 120 to 224 sites, with the screened hybrid HSE06, r²SCAN with 1/ε∞ of exact exchange (DD-r²SCAN), the middle-range hybrid HISS and plain r²SCAN. Each has its own band edges and its own curves, along the line between the two charges' minima. A small v is a vacancy. These missed their lab check: 20 in HSE06, mostly in GaN, were too large by 0.17 eV on average (53% of their mean), as an offset and not a factor, though changes within a host were good to 28%."], "members": [{"member": "Ir_Ga in zinc-blende GaAs", "note": "Its own record has further notes."}, {"member": "Ir_In in zinc-blende InP", "note": "Its own record has further notes.", "DD-r²SCAN": 0.16, "HISS": 0.2}, {"member": "Ir_Cd in zinc-blende CdTe", "HSE06": 0.27, "DD-r²SCAN": 0.28, "HISS": 0.27}, {"member": "Ir_Ga in zinc-blende GaP", "note": "Its own record has further notes.", "HSE06": 0.16, "DD-r²SCAN": 0.21, "HISS": 0.18}, {"member": "Ir_Ga in wurtzite GaN", "HSE06": 0.66, "DD-r²SCAN": 0.69, "r²SCAN": 0.61}, {"member": "Ir_Ti in tetragonal SrTiO₃", "note": "Its own record has further notes.", "HISS": 0.9, "r²SCAN": 0.65}, {"member": "Ir_Ti in rutile TiO₂", "note": "Its own record has further notes.", "HSE06": 0.67, "HISS": 0.76}, {"member": "Ir_Ge in rutile GeO₂", "DD-r²SCAN": 0.79, "HISS": 0.82, "r²SCAN": 0.7}, {"member": "Ir_Zr in monoclinic ZrO₂", "HSE06": 0.82, "HISS": 0.89, "r²SCAN": 0.76}, {"member": "Ir_Al in wurtzite AlN", "HSE06": 0.98, "DD-r²SCAN": 0.98, "r²SCAN": 0.91}, {"member": "Ir_Hf in monoclinic HfO₂", "DD-r²SCAN": 0.88, "HISS": 0.92, "r²SCAN": 0.82}, {"member": "Ir_Si in β-Si₃N₄", "note": "Its own record has further notes.", "HSE06": 0.74, "DD-r²SCAN": 0.77, "HISS": 0.81, "r²SCAN": 0.69}, {"member": "Ir_Si in α-quartz SiO₂", "note": "Its own record has further notes.", "HSE06": 1.04, "DD-r²SCAN": 1.08}, {"member": "Ir_Al in α-Al₂O₃", "note": "Its own record has further notes.", "HSE06": 1.82, "r²SCAN": 1.76}]}, {"quantity": "the classical barrier to capturing an electron, in eV, where the level is in the gap and the curves give one under 2.5", "methods_and_checks": ["DFT, in supercells of 120 to 224 sites, with the screened hybrid HSE06, r²SCAN with 1/ε∞ of exact exchange (DD-r²SCAN), the middle-range hybrid HISS and plain r²SCAN. Each has its own band edges and its own curves, along the line between the two charges' minima. A small v is a vacancy. These missed their lab check: half of 16 in HSE06 were 0.12 to 2.3 eV where the measured activation energy is under 0.09, so a high one doesn't show that the real capture is slow."], "members": [{"member": "Ir_Ga in zinc-blende GaAs", "note": "Its own record has further notes.", "r²SCAN": 0.03}, {"member": "Ir_In in zinc-blende InP", "note": "Its own record has further notes.", "HSE06": 0.03, "r²SCAN": 0.0}, {"member": "Ir_Cd in zinc-blende CdTe", "HSE06": 0.04, "DD-r²SCAN": 0.0, "HISS": 0.0}, {"member": "Ir_Ga in zinc-blende GaP", "note": "Its own record has further notes. HSE06's, HISS's and r²SCAN's rest on an extended curve."}, {"member": "Ir_Ga in wurtzite GaN", "HSE06": 0.0, "DD-r²SCAN": 0.03, "HISS": 0.09, "r²SCAN": 0.05}, {"member": "Ir_Ti in tetragonal SrTiO₃", "note": "Its own record has further notes.", "r²SCAN": 0.06}, {"member": "Ir_Ti in rutile TiO₂", "note": "Its own record has further notes."}, {"member": "Ir_Ge in rutile GeO₂", "HSE06": 0.02, "r²SCAN": 0.03}, {"member": "Ir_Zr in monoclinic ZrO₂"}, {"member": "Ir_Al in wurtzite AlN"}, {"member": "Ir_Hf in monoclinic HfO₂"}, {"member": "Ir_Si in β-Si₃N₄", "note": "Its own record has further notes. r²SCAN's rests on an extended curve."}, {"member": "Ir_Si in α-quartz SiO₂", "note": "Its own record has further notes. HSE06's, HISS's and r²SCAN's rest on an extended curve."}, {"member": "Ir_Al in α-Al₂O₃", "note": "Its own record has further notes. HSE06's, DD-r²SCAN's, HISS's and r²SCAN's rest on an extended curve.", "HSE06": 0.0, "HISS": 0.04, "r²SCAN": 0.01}]}, {"quantity": "the classical barrier to capturing a hole, in eV, where the level is in the gap and the curves give one under 2.5", "methods_and_checks": ["DFT, in supercells of 120 to 224 sites, with the screened hybrid HSE06, r²SCAN with 1/ε∞ of exact exchange (DD-r²SCAN), the middle-range hybrid HISS and plain r²SCAN. Each has its own band edges and its own curves, along the line between the two charges' minima. A small v is a vacancy. These missed their lab check: half of 16 in HSE06 were 0.12 to 2.3 eV where the measured activation energy is under 0.09, so a high one doesn't show that the real capture is slow."], "members": [{"member": "Ir_Ga in zinc-blende GaAs", "note": "Its own record has further notes. HSE06's, DD-r²SCAN's, HISS's and r²SCAN's rest on an extended curve."}, {"member": "Ir_In in zinc-blende InP", "note": "Its own record has further notes. HSE06's, DD-r²SCAN's, HISS's and r²SCAN's rest on an extended curve."}, {"member": "Ir_Cd in zinc-blende CdTe", "note": "HSE06's, DD-r²SCAN's and HISS's rest on an extended curve."}, {"member": "Ir_Ga in zinc-blende GaP", "note": "Its own record has further notes. HSE06's is over 0.6. DD-r²SCAN's rests on an extended curve."}, {"member": "Ir_Ga in wurtzite GaN", "note": "HSE06's, DD-r²SCAN's, HISS's and r²SCAN's rest on an extended curve."}, {"member": "Ir_Ti in tetragonal SrTiO₃", "note": "Its own record has further notes. HSE06's, DD-r²SCAN's, HISS's and r²SCAN's rest on an extended curve."}, {"member": "Ir_Ti in rutile TiO₂", "note": "Its own record has further notes."}, {"member": "Ir_Ge in rutile GeO₂"}, {"member": "Ir_Zr in monoclinic ZrO₂", "note": "HSE06's, DD-r²SCAN's, HISS's and r²SCAN's rest on an extended curve."}, {"member": "Ir_Al in wurtzite AlN", "note": "HSE06's, DD-r²SCAN's, HISS's and r²SCAN's rest on an extended curve."}, {"member": "Ir_Hf in monoclinic HfO₂", "note": "HSE06's, DD-r²SCAN's, HISS's and r²SCAN's rest on an extended curve."}, {"member": "Ir_Si in β-Si₃N₄", "note": "Its own record has further notes. HSE06's, DD-r²SCAN's, HISS's and r²SCAN's rest on an extended curve."}, {"member": "Ir_Si in α-quartz SiO₂", "note": "Its own record has further notes. HSE06's is over 2.5."}, {"member": "Ir_Al in α-Al₂O₃", "note": "Its own record has further notes. HSE06's is over 2.5."}]}]}